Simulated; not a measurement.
{"film": "amorphous InGaZnO₄ of low density (5.53 g/cm³)", "defect": "one added H", "method": "Plane-wave PAW DFT in VASP 6.6.1, with the potentials In_d, Ga_d_GW, Zn, O and H, at 450 eV, in a periodic amorphous cell of about 72 metal atoms, made self-consistent at the one k-point (¼, ¼, ¼). Each run begins with a rough one in PBEsol, which in a charged cell gives a BRMIX warning, as it starts from neutral atoms. Every run is a single point at a structure that r²SCAN relaxed in our DFT code, in a cell that a learned potential had quenched. A defect's structure is a minimum from a search about one site. It needn't be the lowest there, nor its charge the stable one. The cell has one defect for about 100 O, and a uniform background cancels any charge. Its O are matched to the perfect film's by the least movement, which also names any vacant site, and a distance from the defect is from the nearest of that site and its H. r²SCAN and LAK are meta-GGAs, and HSE06 is a screened hybrid. A shift is a core electron's binding energy, as XPS sees it, less its element's mean in the perfect cell. An initial-state shift has no hole, and is that of the depth of r²SCAN's 1s level, for the metals too. A shift with the hole comes from the cost in total energy of taking an electron from one atom's O 1s, In 3d, Ga 2p or Zn 2p shell and out of the cell, while the valence electrons relax, without spin, and the atoms and the other core electrons are held. That cost less the 1s level's depth is set against its mean over eight O, or two atoms of that metal, drawn at random from the perfect cell, and the difference is added to the initial-state shift. A defect's cell is aligned with the perfect one on the levels of the half of the atoms that lie furthest from the defect. The atoms described are any hydroxyl's O, the nearest metal to any H on metal and, where electrons are trapped, the nearby metal or pair of metals whose spheres gain most s electrons in r²SCAN. Beside an H, those must also match the metals that hold the electrons in our DFT code. If that leaves no O or no metal, the most changed one is added, which is that within 4 Å whose 1s level the defect moves most, up or down. In, Ga and Zn count as bonded to O within 2.65, 2.35 and 2.5 Å, and to H within 2.45, 2.2 and 2.25, and H to O within 1.3.", "film's_making": "The film is modelled by 8 cubic, periodic and stoichiometric cells of 168 atoms, with no surface and no hydrogen of their own. A learned potential cooled each from a melt, at 10 K/ps from 1,900 to 700 K, in a swollen box that it then released, which left it less dense, with wider voids. r²SCAN relaxed the cells to zero pressure, though a cube keeps a shear stress of about 1 GPa, and aged them: it put a vacancy (neutral, and +2) or a proton at each O, or a hydride beside each metal atom, relaxed, undid that and relaxed again, and kept any form that was over 0.04 eV lower with no O–O or metal–metal bond. A wider search can still find lower ones. A sputtered or ALD film isn't made so, and its structure may differ.", "known_errors": "An initial-state shift can have the wrong sign beside a defect: in our first 450 or so defects, r²SCAN's hole added 0.4 to 1.0 eV at a hydroxyl, and took 0.3 to 1.0 eV from a metal with trapped electrons, 0.2 ± 0.1 from a hydride's metal and 0.1 ± 0.2 from an O beside a vacancy. Beside a charged defect that was alone, with no free carriers, the shifts would be roughly 0.2 eV higher for each positive charge and lower for each negative one, which can be 100% of them, and that isn't added. The few drawn atoms leave the zero of the shifts with a hole unsure by about 0.04 eV, or 8% of a shift of 0.5 eV. In five defects' cells, a cutoff of 600 eV or four k-points moved r²SCAN's shifts by at most 0.01 eV, or 2% of their mean size. Between gases, such shifts were within about 5% of those of PySCF with all electrons, though each metal had only two or three gases. No larger cell was tried, and no second code has repeated a film.", "lab_check": "Against hydroxyls' measured O 1s shifts in eight crystalline hydroxides and oxyhydroxides, r²SCAN's were 14% (0.16 eV) off on average, mostly too small, which passes our bar of 25%. LAK's and HSE06's were 12% off. In amorphous InGaZnO₄, ZnGa₂O₄ and ZnAl₂O₄, seven separations of O 1s from a metal's line, less the same in that metal's own oxide, were 92% (0.23 eV) off in r²SCAN, which misses that bar, though the sources themselves scatter by 0.1 to 0.3 eV. The shifts of metal–metal bonds in GaSe and InSe had the right sign and were 33% too small, but are too few for a test. No shift at a vacancy or a hydride was checked.", "series": "XPS shifts: added H atoms in amorphous InGaZnO₄ of low density (5.53 g/cm³)", "cell": {"name": "cell 6, site 106", "atoms_with_no_defect": "In24 Ga24 Zn24 O96", "side_Å": 13.27, "film's_density_g/cm³": 5.53}, "charge": "−1", "hydrogen_is": "H on metal", "atoms_within_4_Å_of_the_defect_or_described_below,_by_their_numbers_in_this_cell,_xyz_in_Å": "H 168: 0.00 0.00 0.00; In 9: -0.92 -1.70 -0.06; In 2: 0.04 0.51 1.98; O 106: -1.59 -0.78 1.90; O 98: 1.09 -2.52 -0.42; O 144: 1.59 -1.05 2.09; O 135: 0.28 2.49 1.34; O 122: -2.30 -1.00 -1.55; O 128: -2.51 1.93 -0.98; O 138: 0.75 2.90 -1.51; In 1: 1.10 1.60 -3.04; In 21: -2.36 0.68 -2.73; In 0: 2.55 -2.52 1.00; O 115: 2.74 0.34 -2.54; Zn 68: -1.16 3.20 -1.59; In 3: 1.78 3.36 0.21; O 96: 3.33 1.88 0.07; O 103: -1.07 -3.40 -1.49; O 150: -1.47 -3.33 1.37; Ga 42: 3.78 0.47 -0.99", "about_this_form": ["This form came from a search for H on metal, which usually isn't the lowest at this charge: in r²SCAN a hydroxyl beside a metal–metal bond is often lower."], "atoms": [{"line": "O 1s of atom 106", "is": "the most changed O within 4 Å", "neighbours_(and_how_many_O_each_metal_has)": "Ga at 1.83 Å (4 O), In at 2.07 Å (5 O), In at 2.27 Å (5 O)", "from_the_defect_Å": 2.6, "in_the_perfect_film": "Ga at 1.89 Å (4 O), In at 2.06 Å (5 O), In at 2.16 Å (6 O)", "moved_from_there_Å": 0.19, "initial-state_shift_in_r²SCAN_eV": -0.47, "of_which_the_change_from_the_perfect_film_eV": -0.79, "shift_with_the_hole_eV": {"r²SCAN": -0.64, "LAK": -0.62, "HSE06": -0.65}}, {"line": "In 3d of atom 9", "is": "the nearest metal to an H on metal", "neighbours": "O at 2.15, 2.20, 2.23, 2.24 and 2.27 Å; H at 1.93 Å; nearest metal In at 3.15 Å", "from_the_defect_Å": 1.93, "in_the_perfect_film": "O at 2.09, 2.16, 2.16, 2.18, 2.18 and 2.52 Å; nearest metal Ga at 3.06 Å", "moved_from_there_Å": 0.41, "initial-state_shift_in_r²SCAN_eV": -0.04, "of_which_the_change_from_the_perfect_film_eV": 0.01, "shift_with_the_hole_eV": {"r²SCAN": -0.19, "LAK": -0.19, "HSE06": -0.24}}], "other_atoms_within_4_Å": {"columns": "the atom (and its neighbours), its distance from the defect in Å, its initial-state shift in r²SCAN, and the change in that from the perfect film, in eV", "rows": ["In 2 (5 O and 1 H, was 5 O) 2.04 0.10 -0.25", "O 98 (In2Ga) 2.78 -0.59 -0.31", "O 144 (In2Ga) 2.83 -0.31 -0.28", "O 135 (In2Ga) 2.84 -0.15 -0.24", "O 122 (In2Zn2) 2.95 -0.32 -0.14", "O 128 (InGaZn) 3.32 -0.17 0.01", "O 138 (In2Zn) 3.35 -0.20 -0.03", "In 1 (5 O) 3.61 0.00 0.04", "In 21 (5 O) 3.67 -0.34 0.00", "In 0 (5 O) 3.72 0.19 -0.20", "O 115 (InGa2) 3.75 0.20 0.03", "Zn 68 (4 O) 3.76 0.30 0.03", "In 3 (5 O) 3.81 0.07 -0.06", "O 96 (InGa2) 3.82 0.50 0.02", "O 103 (In2GaZn) 3.87 -0.87 -0.14", "O 150 (In2GaZn) 3.89 -0.07 -0.04", "Ga 42 (4 O) 3.94 0.32 0.01"]}, "initial-state_shifts_in_r²SCAN_of_the_cell's_96_O": {"mean_change_from_the_perfect_film_of_the_11_within_4_Å_eV": -0.17, "greatest_eV": {"here": 0.81, "at_the_same_sites_in_the_perfect_film": 0.86}, "number_over_+0.8_eV": {"here": 1, "at_the_same_sites_in_the_perfect_film": 1}}, "rough_addition_to_the_shifts_beside_the_defect_if_it_were_alone,_with_no_background_or_free_carriers,_as_a_point_charge_in_the_film's_calculated_static_permittivity_eV": -0.23, "mean_seconds_for_one_hole_on_16_vCPUs,_with_the_last_two_starting_from_r²SCAN's_orbitals": {"the start in PBEsol": 335, "r²SCAN": 586, "LAK": 693, "HSE06": 3320}, "run_times": ["r²SCAN ground state, with core levels and field gradients, in VASP, 2 runs (168 to 169 atoms): 825 to 847 s each on 16 vCPUs (AMD EPYC, Intel Xeon).", "single points with a core hole in r²SCAN, then LAK, then HSE06, in VASP, 2 runs (169 atoms): 3,853 to 6,018 s each on 16 vCPUs (AMD EPYC).", "LAK ground state, with core levels and field gradients, in VASP (169 atoms): 881 s on 16 vCPUs (Intel Xeon).", "HSE06 ground state, with core levels and field gradients, in VASP (169 atoms): 3,058 s on 16 vCPUs (AMD EPYC)."]}